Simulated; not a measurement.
{"formula": "LaMgPt2Si2", "space_group": "P-3m1", "property": "relaxed structure and formation energy", "method": {"name": "r²SCAN", "program": "our DFT code", "known_error": "On alloys and other crystals with few anions or none in our tests, it missed measured formation enthalpies by 0.05 eV per atom and volumes by 1.5% on average. Its competing phases and elements may have used any of our builds. Put on one zero, their energies agreed within 0.13 meV per atom in nine of ten, but about one magnetic run in fifty ended in another state."}, "notes": ["A learned potential took the relaxation's first steps, and DFT finished it. No distortion of lower symmetry was looked for, except any that an order of spins or orbitals brings, so the crystal may be unstable against one.", "The values with spin–orbit coupling rest on a further run, with no atom moved. All the others leave it out. In our tests on six compounds, our DFT code and VASP differed by 0.01 eV per atom on average in the coupling's effect on the formation energy.", "The hull is built from a list of measured and predicted phases of these elements, in the same method. Most of those were relaxed by a learned potential and then loosely by DFT, which in a few left the potential's cell as it was.", "In our tests the cohesive energies of 22 transition metals missed by 0.4 eV per atom on average, and a compound carries its elements' errors in proportion.", "The states at the Fermi level are averaged over about 0.1 eV.", "The formation energy is relative to double hcp La, hcp Mg, fcc Pt and diamond Si.", "Our list of phases has no other structure of this formula, so none was compared."], "values": {"formation_energy_eV_per_atom": -1.02, "energy_above_hull_meV_per_atom": 27, "cohesive_energy_eV_per_atom": 5.41, "band_gap_eV": 0.0, "states_at_fermi_level_per_eV_per_atom": 0.44, "unenhanced_sommerfeld_coefficient_mJ_per_K2_per_mol_of_atoms": 1.05, "density_g_per_cm3": 9.0, "volume_Å3_per_atom": 18.75, "magnetic_order": "none", "formation_energy_with_spin_orbit_eV_per_atom": -1.008, "band_gap_with_spin_orbit_eV": 0.0, "states_at_fermi_level_with_spin_orbit_per_eV_per_atom": 0.45, "dimensions_of_bonding": 3, "is_polar": false, "nearest_neighbours_Å": {"Pt–Si": 2.46, "Mg–Pt": 2.8, "La–Si": 3.28}, "neighbours": {"La": "6 Si at 3.28 Å, 6 Pt at 3.33 Å and 2 Mg at 3.58 Å", "Mg": "6 Pt at 2.80 Å, 6 Si at 2.84 Å and 2 La at 3.58 Å", "Pt": "4 Si (3 at 2.46 and 1 at 2.75 Å), 3 Mg at 2.80 Å and 3 La at 3.33 Å", "Si": "4 Pt (3 at 2.46 and 1 at 2.75 Å), 3 Mg at 2.84 Å and 3 La at 3.28 Å"}, "shortest_distances_of_other_pairs_Å": {"Pt–Pt": 3.64, "Si–Si": 3.75}, "lowest_mixture_of_other_formulas": [{"formula": "La2MgPt3Si4", "space_group": "P-4m2", "share_of_atoms": 0.667, "formation_energy_eV_per_atom": -1.068, "structure_is_from": "Alexandria"}, {"formula": "Mg3Pt2", "space_group": "C2/c", "share_of_atoms": 0.167, "formation_energy_eV_per_atom": -0.82, "structure_is_from": "our own calculations"}, {"formula": "LaPt2Si2", "space_group": "P4/nmm", "share_of_atoms": 0.167, "formation_energy_eV_per_atom": -1.189, "structure_is_from": "the Materials Project"}], "energy_above_that_mixture_meV_per_atom": 27}, "structure": {"cell": {"a": 4.261, "c": 7.154}, "sites": [["La", "1a", 0, 0, 0], ["Mg", "1b", 0, 0, 0.5], ["Pt", "2d", "1/3", "2/3", 0.3127], ["Si", "2d", "1/3", "2/3", 0.6976]], "relaxed_in": "r²SCAN", "before_relaxation": {"source": "a calculated one from the Alexandria database", "space_group": "P-3m1", "cell": {"a": 4.279, "c": 7.157}, "sites": [["La", "1a", 0, 0, 0], ["Mg", "1b", 0, 0, 0.5], ["Pt", "2d", "1/3", "2/3", 0.314], ["Si", "2d", "1/3", "2/3", 0.7031]]}}, "notes_on_the_results": {"notes": ["No lower state came from starting with parallel or opposed spins."]}, "run_times": {"relaxation_and_ground_state": ["The learned potential PET-MAD, first guess at the structure, which DFT may not use (6 atoms): 11 s on 4 vCPUs (AMD EPYC).", "Our DFT code, r²SCAN single point, 9 runs: from 6 s (6 atoms, 320 k-points, light settings) to 12 s (12 atoms, 192 k-points, spin-polarised, light settings) on 4 vCPUs (AMD EPYC), summing to 80 s.", "Our DFT code, r²SCAN single point, 2 runs (12 atoms, spin-polarised, light settings): 11 s (160 k-points) and 13 s (256 k-points) on 16 vCPUs (AMD EPYC).", "Our DFT code, r²SCAN relaxation (6 atoms, 450 k-points, 6 steps): 17 s on 4 vCPUs (AMD EPYC).", "Our DFT code, r²SCAN relaxation (6 atoms, 972 k-points, 4 steps): 9 s on 16 vCPUs (AMD EPYC).", "Our DFT code, r²SCAN single point with band energies (6 atoms, 450 k-points, bands at 238 k-points): 19 s on 4 vCPUs (AMD EPYC).", "Our DFT code, r²SCAN single point with density of states (6 atoms, 196 k-points, 1,568-point k-mesh for the density of states): 8 s on 4 vCPUs (AMD EPYC).", "Our DFT code, r²SCAN+SOC single point with density of states (6 atoms, 196 k-points, 1,568-point k-mesh for the density of states): 16 s on 16 vCPUs (AMD EPYC).", "Together these used 22 vCPU-minutes."]}}